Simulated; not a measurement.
{"formula": "AgAuF4", "space_group": "I4/mcm", "property": "point defect", "of": {"defect": "interstitial Li"}, "method": {"name": "r²SCAN supercell at one k-point, searched from several starting structures in PBEsol, corrected for its size, and set against HSE06's band edges", "program": "VASP 6.6.1, with our DFT code for the band edges and the permittivity, and pydefect 0.10.1 for the correction", "known_error": "This sort of defect wasn't checked systematically, but donors' levels deeper than 0.1 eV were 0.4 eV from measured ones on average, and anion vacancies' 0.6 eV; formation energies were 0.5 eV off for Schottky and Frenkel pairs, nearly all in halides, and a like calculation of neutral oxygen vacancies was 0.8 eV off."}, "notes": ["Charges from +1 to −1 were calculated, in a supercell of 60 atoms whose images lie 10.5 Å apart. There, at one mean-value k-point, away from Γ, VASP relaxed four defect structures with PBEsol, and then, with r²SCAN, the best at each charge that the defect held. A relaxation stops, often at its first step in the second functional, once it is predicted to gain under 4 meV more in the first or 8 meV in the second, and that gain is counted. One that runs out of steps may have up to 50 meV left. The size correction (after Kumagai and Oba) uses a static permittivity of 5.6 to 6.9 by axis.", "The band edges are HSE06's, by our DFT code, 2.7 eV apart. Aligned by the mean electrostatic potential, HSE06's valence-band top lies 0.91 eV below r²SCAN's, and its conduction-band bottom 0.59 eV above r²SCAN's, whose gap is 1.17 eV with the supercell's settings. These values leave out spin–orbit coupling, which narrows the ground state's gap by 0.03 eV. Unless it is said below, a deep level stays put while those edges move, so its depth changes by that edge's shift.", "Only its likeliest places were calculated, so a lower one may have been missed. Only the nearest neighbours are listed, so longer bonds may be left out.", "The remaining notes are on the crystal's structure and ground state.", "r²SCAN puts Cu's and Ag's filled d levels too high, so such a compound's gap is typically 1 to 2 eV too narrow, and can close."], "caution": "Some of these results are doubtful; see the notes after them.", "values": {"stable_charges": null, "transition_levels": null, "formation_energy_with_fermi_level_at_valence_band_top_eV": null, "formation_energy_with_fermi_level_in_mid_gap_eV": null}, "structure": {"cell": {"a": 5.731, "c": 10.746}, "sites": [["Ag", "4a", 0, 0, 0.25], ["Au", "4d", 0, 0.5, 0], ["F", "16l", 0.1709, 0.6709, 0.1277]], "relaxed_in": "r²SCAN", "starting_structure": "a measured one from the Crystallography Open Database"}, "ground_state": {"method": "r²SCAN", "program": "our DFT code", "energy_above_hull_meV_per_atom": 0, "magnetic_order": "none"}, "notes_on_the_results": {"notes": ["The defect's levels aren't settled, since at a charge of −1 a run didn't finish or didn't settle.", "The study goes on without counting those runs of the defect, so none of the numbers below is settled. That leaves no calculated state at a charge of −1, though one there may be stable. It may lie far lower, so any formation energy below may be far too high, and any charge beyond those that were calculated is a guess. As the Fermi level rises through the gap, the defect's charge goes from +1 to 0. (+1/0) lies 1.66 eV above the valence-band top and 1.00 eV below the conduction-band bottom. A missing state could only deepen the donor level.", "At a charge of +1, it has 8 F at 2.29 to 2.40 Å. At a charge of 0, with one unpaired electron and 57% of the atoms' spin on four Au, it has 8 F at 2.27 to 2.41 Å.", "Formation energy, not settled: 1.98 eV with the Fermi level in mid-gap (0.64 eV at the valence-band top and 2.31 eV at the conduction-band bottom), under the conditions of growth that favour the defect most, with a chemical potential, counted from the element at 0 K, of −4.53 eV for Li, in equilibrium with elemental Au, solid AgF from our own calculations and solid LiF from the Materials Project.", "At a charge of 0 the defect can capture a hole from the valence-band top, which frees 1.66 eV. Its luminescence isn't settled, since its levels aren't, so these numbers are only for information. The atoms then move, by 1.2 amu^½ Å in mass-weighted distance, and give 0.25 eV to phonons, so the emission peaks at 1.41 eV. Of that relaxation, 0.14 eV is the correction for the cell's size, mostly for the ions' polarisation beyond it. The motion and its forces are only those within the cell. By the forces that set off that motion, the phonons' mean energy is 57 meV, and so the Huang–Rhys factor is 4.4. That makes the band 0.28 eV wide at half its height in the cold, and 0.31 eV at 300 K. The two states' parabolas cross 2.0 eV up, which is the classical barrier to capture without light. Any error in HSE06's gap passes into these energies.", "At a charge of −1 at least one starting structure didn't settle, or rearranged the whole cell, and is left out."]}, "run_times": {"this_property": ["Our DFT code, r²SCAN single point, 2 runs (12 atoms): 8 s (75 k-points) and 9 s (245 k-points) on 4 vCPUs (AMD EPYC).", "Our DFT code, HSE06 single point with band energies (12 atoms, 5×5×5 k-mesh, bands at 1 k-point): 54 s on 16 vCPUs (AMD EPYC).", "Our DFT code, r²SCAN single point with band energies (12 atoms, 5×5×5 k-mesh, bands at 4 k-points): 8 s on 4 vCPUs (AMD EPYC).", "Our DFT code, r²SCAN DFPT Γ-point phonons, permittivity and Born charges with their ground state (12 atoms, 147 k-points, further k-points of its own for the field's response): 42 s on 16 vCPUs (AMD EPYC).", "pydefect, finite-size charge corrections, 5 runs: 3 s each on 4 vCPUs (AMD EPYC), summing to 15 s.", "Its runs, timed or not, include those on the perfect crystal, and any on an element, but not those behind its hull of competing phases."]}}